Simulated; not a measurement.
{"formula": "FeRuTe4", "space_group": "P2/m", "property": "refractive index and optical absorption", "method": {"name": "r²SCAN by independent particles, moved to HSE06's gap, without excitons, local fields, phonons or spin–orbit coupling", "program": "dft", "known_error": "In our tests on 54 crystals with direct gaps over 1.2 eV, it missed the refractive index measured below the gap by 3% on average, while Abbe numbers were about a quarter too high, and absorption near the edge was often only half the measured."}, "notes": ["If p, d or f levels of Te form a band edge, spin–orbit coupling mixes them, which can shrink the spread between polarisations.", "The onsets share the error of HSE06's gap. In our tests on eight compounds of Cr, Fe, Co or Ni without moments, HSE06's gap was always wider than the measured one, by 0.5 to 2.3 eV, about as much as it lay above plain r²SCAN's.", "Coordinates of k are in the reciprocal axes of the conventional cell."], "caution": "Some of these results are doubtful; see the notes after them.", "values": {"refractive_index_at_long_wavelengths": 4.09, "electronic_permittivity": 16.8, "refractive_index_at_589_nm": 4.97, "refractive_index_at_589_nm_by_polarisation": {"along b": 4.61, "at 26° from c": 5.09, "at 26° from a": 5.19}, "birefringence_at_long_wavelengths": 0.503, "birefringence_at_589_nm": 0.579, "abbe_number": null, "onset_of_direct_absorption_at_1_per_μm_eV": 1.54, "onset_above_band_gap_eV": 0.51, "onset_of_direct_absorption_at_10_per_μm_eV": 1.75, "direct_absorption_at_589_nm_per_μm": 24, "efficiency_of_an_ideal_solar_cell_0.5_μm_thick_by_direct_absorption_percent": 18.2}, "structure": {"cell": {"a": 5.299, "b": 3.96, "c": 6.347, "beta": 90.15}, "sites": [["Fe", "1a", 0, 0, 0], ["Ru", "1h", 0.5, 0.5, 0.5], ["Te", "2m", 0.2161, 0, 0.3603], ["Te", "2n", 0.2732, 0.5, 0.8695]], "relaxed_in": "r²SCAN", "starting_structure": "a calculated one from the Open Quantum Materials Database"}, "ground_state": {"method": "r²SCAN", "program": "dft", "energy_above_hull_meV_per_atom": 20, "magnetic_order": "none"}, "notes_on_the_results": {"notes": ["Every transition is moved up by 0.47 eV, which makes the least direct gap 1.54 eV, as in HSE06. The band gap in HSE06 is 1.03 eV, and without phonons nothing is absorbed between the two.", "The transition across r²SCAN's least direct gap, at a point near k = (0.46, 0.17, 0.05), is allowed: its Kane energy 2|p|²/m is 1.32 eV, as a mean over polarisations.", "Some polarisation reaches 1 per μm at 1.54 eV, and at 1.68 eV all of them do, a spread of 0.14 eV. The first polarisation lies at 35° from a and the last at 29° from c, 85° apart.", "Up to 9 eV, the mean ε₂, smoothed by 0.1 eV, has a peak of 24 at 3.2 eV.", "Light of 589 nm lies above the direct gap, so the index there is the real part of a complex one, which we haven't tested and which can change fast with the wavelength. The mean index doesn't rise from 656 nm to 486, where it is 5.26 and 4.94, so it has no Abbe number.", "Sunlight (AM1.5G) offers 46.6 mA/cm² above the band gap of 1.03 eV, of which a film 500 nm thick on a mirror, with no reflection at its front, absorbs 27.2 by direct transitions. With only the radiative loss of a perfect absorber with that gap, a film's efficiency would be 18.2%. With so indirect a gap a real film also absorbs with a phonon's help, as silicon does, and could be far more efficient.", "Spin–orbit coupling, which is left out, narrows the least direct gap by 0.05 eV, and may move the onsets by as much.", "If this gap lies between the filled and the empty d levels of Fe, HSE06 may overstate it, since in pyrite it sets such levels over 1 eV farther apart than GW does (Zhang and Jiang, 2021, Front. Chem. 9, 747972). The onsets would then be too high, and the index too low.", "The remaining notes are on the crystal's structure and ground state.", "In r²SCAN, a gap as narrow as this crystal's is often half the real one, or less."]}, "run_times": {"this_property": ["HSE06 single point with band energies (6 atoms, 128 k-points, bands at 6 k-points): 27 s on 16 vCPUs (AMD EPYC).", "r²SCAN single point with independent-particle optics, 2 runs (6 atoms, 240 k-points): 22 s (1 k-point for the optics, 20 empty bands) and 4.2 min (36 empty bands, k·p interpolation between the k-points) on 4 vCPUs (AMD EPYC).", "Together these used 26 vCPU-minutes."]}}